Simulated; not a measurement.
{"formula": "Ca2V(HPO4)2(PO4)·H2O", "space_group": "C2/c", "property": "dielectric response", "method": {"name": "r²SCAN+U (U = 1 eV on V) finite displacements for the vibrations and the Born charges, by forces and Berry phases, and HSE06 perturbation theory for the electronic permittivity, at 0 K, in its magnetic order", "program": "dft", "known_error": "In our tests of this method on magnetic insulators in which HSE06 gave a value, most of them with a U, the electronic permittivity was typically 5% from the measured one (12 crystals, whose mean errors reached 10%), and the static one typically 7% (15, many measured at room temperature, whose mean errors reached 21%), but no tested crystal was molecular or hydrogen-bonded."}, "notes": ["Perturbation theory here doesn't take r²SCAN with spin, so the electronic permittivity is HSE06's, on the same structure.", "Harmonic stretches of bonds to H lie several per cent above the real ones.", "Any group that turns in the real crystal, and would add to the static permittivity, is held here in one orientation.", "The indices and the reflectance, at normal incidence, hold well below the gap and above the vibrations, and the polarisability is by Clausius and Mossotti's relation. A single permittivity is a mean over directions, and the single index and the reflectance follow from the mean electronic permittivity. The principal indices are listed lowest first, and the birefringence is their spread.", "Tensors have x along a and y in the plane of a and b, and a Born tensor is that of the atom at its site's listed position, with a row for each direction of the field. An element's sites are numbered in the structure's order.", "The listed frequencies are harmonic, at Γ and transverse, with each degenerate set given once. Stability away from Γ wasn't calculated.", "The remaining notes are on the crystal's structure and ground state.", "In our tests on oxides, the gap in r²SCAN with a U missed measured ones by 0.5 eV on average, and was about as often too wide as too narrow.", "r²SCAN+U can choose the wrong magnetic order, or give one to a crystal that really has none."], "caution": "Some of these results are doubtful; see the notes after them.", "values": {"static_permittivity": 8.6, "electronic_permittivity": 2.75, "ionic_permittivity": 5.84, "refractive_index": 1.66, "principal_refractive_indices": [1.639, 1.66, 1.679], "birefringence": 0.04, "reflectance_below_the_gap": 0.062, "electronic_polarisability_Å3_per_formula_unit": 21.4, "static_permittivity_tensor": [[7.58, 0, 0.33], [0, 8.67, 0], [0.33, 0, 9.55]], "electronic_permittivity_tensor": [[2.69, 0, 0.01], [0, 2.76, 0], [0.01, 0, 2.82]], "born_charges_e": [{"site": "Ca", "mean": 2.5, "tensor": [[2.57, -0.01, 0.04], [-0.15, 2.62, -0.08], [0.06, -0.06, 2.32]]}, {"site": "V", "mean": 3.59, "tensor": [[2.74, -0.25, 0.43], [0.21, 3.73, -0.31], [-0.01, 0.16, 4.28]]}, {"site": "H1", "mean": 0.55, "tensor": [[0.83, 0.14, -0.13], [0.17, 0.31, -0.08], [-0.12, -0.08, 0.51]]}, {"site": "H2", "mean": 0.71, "tensor": [[0.8, 0.48, -0.28], [0.33, 0.75, -0.31], [-0.24, -0.39, 0.59]]}, {"site": "P1", "mean": 3.74, "tensor": [[3.32, 0, 0.06], [0, 3.77, 0], [0.92, 0, 4.12]]}, {"site": "P2", "mean": 3.56, "tensor": [[3.23, -0.37, -0.11], [-0.01, 3.42, 0.21], [-0.21, -0.1, 4.02]]}, {"site": "O1", "mean": -1.06, "tensor": [[-1.23, 0, 0.07], [0, -0.85, 0], [0.03, 0, -1.11]]}, {"site": "O2", "mean": -1.72, "tensor": [[-1.92, 0.42, -0.31], [0.36, -1.69, 0.52], [-0.33, 0.64, -1.55]]}, {"site": "O3", "mean": -1.8, "tensor": [[-1.8, -0.39, 0.28], [-0.51, -1.75, 0.61], [0.12, 0.52, -1.87]]}, {"site": "O4", "mean": -1.71, "tensor": [[-1.51, -0.22, 0.02], [-0.29, -2.16, -0.31], [0, -0.28, -1.46]]}, {"site": "O5", "mean": -1.43, "tensor": [[-1.99, -0.17, 0.46], [-0.23, -1.15, 0.06], [0.5, 0.12, -1.15]]}, {"site": "O6", "mean": -1.94, "tensor": [[-1.58, 0.49, -0.47], [0.41, -2.09, 0.9], [-0.57, 0.93, -2.15]]}, {"site": "O7", "mean": -1.85, "tensor": [[-1.04, 0.16, 0.22], [0.11, -1.6, -0.67], [0.31, -0.65, -2.91]]}], "infrared_active_frequencies_cm-1": [89, 106, 124, 124, 126, 140, 145, 147, 158, 163, 167, 180, 181, 183, 199, 204, 214, 219, 229, 231, 257, 261, 274, 277, 295, 306, 323, 342, 354, 356, 381, 404, 424, 437, 464, 499, 514, 520, 538, 540, 544, 577, 583, 599, 613, 644, 678, 703, 718, 737, 917, 926, 950, 963, 1011, 1017, 1038, 1043, 1060, 1063, 1071, 1109, 1132, 1134, 1598, 3342, 3353, 3529, 3600], "permittivity_that_each_adds": [0.5, 0.24, 0.14, 0.18, 0.06, 0.35, 0.15, 0.4, 0.04, 0.27, 0.0, 0.16, 0.08, 0.16, 0.02, 0.02, 0.02, 0.07, 0.04, 0.25, 0.01, 0.34, 0.0, 0.11, 0.39, 0.0, 0.06, 0.23, 0.01, 0.26, 0.01, 0.01, 0.0, 0.0, 0.03, 0.05, 0.14, 0.09, 0.01, 0.19, 0.01, 0.05, 0.0, 0.02, 0.01, 0.06, 0.01, 0.0, 0.01, 0.0, 0.02, 0.0, 0.04, 0.1, 0.07, 0.0, 0.13, 0.0, 0.0, 0.09, 0.01, 0.04, 0.04, 0.01, 0.0, 0.01, 0.01, 0.0, 0.01], "other_optical_frequencies_cm-1": [27, 101, 109, 113, 124, 129, 137, 140, 154, 168, 173, 176, 177, 187, 195, 217, 218, 235, 236, 246, 253, 256, 265, 285, 288, 313, 327, 366, 384, 392, 433, 451, 485, 491, 521, 530, 533, 540, 555, 567, 585, 588, 648, 661, 686, 707, 730, 920, 930, 966, 983, 995, 1007, 1055, 1087, 1097, 1140, 1147, 1165, 1172, 1189, 1600, 3314, 3318, 3530, 3601], "highest_polar_longitudinal_frequency_cm-1": 3617}, "structure": {"cell": {"a": 7.499, "b": 15.507, "c": 9.109, "beta": 113.15}, "sites": [["Ca", "8f", 0.2277, 0.0089, 0.937], ["V", "4c", 0.25, 0.25, 0], ["H", "8f", 0.0785, 0.1362, 0.2115], ["H", "8f", 0.1156, 0.3052, 0.4521], ["P", "4e", 0, 0.6035, 0.25], ["P", "8f", 0.1714, 0.1515, 0.6507], ["O", "4e", 0, 0.0998, 0.25], ["O", "8f", 0.0396, 0.2238, 0.5524], ["O", "8f", 0.0357, 0.452, 0.6272], ["O", "8f", 0.0874, 0.0606, 0.6194], ["O", "8f", 0.1571, 0.3558, 0.4083], ["O", "8f", 0.1869, 0.3433, 0.8416], ["O", "8f", 0.2524, 0.334, 0.1683]], "relaxed_in": "r²SCAN+U (U = 1 eV on V)", "starting_structure": "a measured one from the Crystallography Open Database"}, "ground_state": {"method": "r²SCAN+U", "program": "dft", "energy_above_hull_meV_per_atom": 6, "magnetic_order": "ferromagnetic", "kind_of_order_is_decided_in_this_method": false}, "notes_on_the_results": {"notes": ["Of the 5.84 that the ions add to the mean permittivity, 0.50 comes from the vibration at 89 cm⁻¹ (kinetic energy 68% O and 13% Ca). The polar vibrations' mean frequency, weighted by what each adds and taken over inverse squares, is 170 cm⁻¹.", "The lowest optical vibration's kinetic energy is 53% O and 34% Ca, and the highest one's 92% H.", "The lowest vibration at Γ, at 27 cm⁻¹, is too near zero to tell whether the crystal would distort.", "The structure's symmetry forbids piezoelectricity.", "For comparison, the crystal was relaxed again and calculated wholly in PBEsol, with a U of 2.4 eV on V. Its volume there is 1.1% smaller. Its gap on the k-mesh is then 1.71 eV. That gives a mean electronic permittivity of 3.10 and a static one of 10.1, with the lowest vibration at 24i cm⁻¹. That relaxation, and any run in PBEsol with phonons or Berry phases, count in this record's times, but not in its values.", "The remaining notes are on the crystal's structure and ground state.", "The magnetic order is undecided, since the lowest states are too close to rank with confidence."]}, "run_times": {"this_property": ["r²SCAN+U finite-difference Γ-point phonons with their ground state (46 atoms, 36 k-points, spin-polarised): 67 min on 16 vCPUs (Intel Xeon).", "r²SCAN+U single point with Berry-phase polarisation, 70 runs (46 atoms, 4×4×4 k-mesh, spin-polarised): 39 s to 5.9 min each on 16 vCPUs, summing to 2.4 h.", "HSE06 single point (46 atoms, 12 k-points, spin-polarised): 20 min on 16 vCPUs (Intel Xeon).", "HSE06 DFPT permittivity and Born charges with their ground state (46 atoms, 12 k-points, further k-points of its own for the field's response, spin-polarised): 15 min on 32 vCPUs (Intel Xeon).", "PBEsol+U single point, 3 runs (46 atoms, spin-polarised): from 20 s (3×3×3 k-mesh) to 52 s (80 k-points) on 16 vCPUs (Intel Xeon), summing to 95 s.", "PBEsol+U search for the lowest filling of the orbitals (46 atoms, 8 k-points, spin-polarised, light settings): 5.5 min on 4 vCPUs (Intel Xeon).", "PBEsol+U relaxation (46 atoms, 3×3×3 k-mesh, spin-polarised, 8 steps): 58 s on 16 vCPUs (Intel Xeon).", "PBEsol+U single point with band energies, 3 runs (46 atoms, 80 k-points, spin-polarised): from 38 s (bands at 30 k-points) to 61 s (bands at 65 k-points) on 16 vCPUs (Intel Xeon), summing to 2.5 min.", "PBEsol+U DFPT Γ-point phonons, permittivity and Born charges with their ground state (46 atoms, 36 k-points, 48-point k-mesh for the field's response in a reduced basis, spin-polarised): 2.6 h on 16 vCPUs (Intel Xeon).", "Together these used 113 vCPU-hours."]}}